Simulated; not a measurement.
{"formula": "Ir2P", "space_group": "Fm-3m", "property": "relaxed structure and formation energy", "method": {"name": "r²SCAN", "program": "our DFT code", "known_error": "On compounds other than oxides and halides in our tests, it missed measured formation enthalpies by 0.06 eV per atom and volumes by 1.6% on average. Its competing phases and elements may have used any of our builds. Put on one zero, their energies agreed within 0.13 meV per atom in nine of ten, but about one magnetic run in fifty ended in another state."}, "notes": ["A learned potential took the relaxation's first steps, and DFT finished it. No distortion of lower symmetry was looked for, except any that an order of spins or orbitals brings, so the crystal may be unstable against one.", "The values with spin–orbit coupling rest on a further run, with no atom moved. All the others leave it out. In our tests on six compounds, our DFT code and VASP differed by 0.01 eV per atom on average in the coupling's effect on the formation energy.", "The hull is built from a list of measured and predicted phases of these elements, in the same method. Most of those were relaxed by a learned potential and then loosely by DFT, which in a few left the potential's cell as it was.", "In our tests the cohesive energies of 22 transition metals missed by 0.4 eV per atom on average, and a compound carries its elements' errors in proportion.", "The states at the Fermi level are averaged over about 0.1 eV.", "The formation energy is relative to fcc Ir and black P (measured enthalpies usually start from red P or else from white P, which lies higher).", "Our list of phases has no other structure of this formula, so none was compared."], "structure": {"cell": {"a": 5.548}, "sites": [["Ir", "8c", 0.25, 0.25, 0.25], ["P", "4a", 0, 0, 0]], "relaxed_in": "r²SCAN", "before_relaxation": {"source": "a measured one from the Crystallography Open Database", "space_group": "Fm-3m", "cell": {"a": 5.543}, "sites": [["Ir", "8c", 0.25, 0.25, 0.25], ["P", "4a", 0, 0, 0]]}}, "values": {"formation_energy_eV_per_atom": -0.475, "energy_above_hull_meV_per_atom": 0, "cohesive_energy_eV_per_atom": 6.35, "band_gap_eV": 0.0, "states_at_fermi_level_per_eV_per_atom": 0.25, "unenhanced_sommerfeld_coefficient_mJ_per_K2_per_mol_of_atoms": 0.6, "density_g_per_cm3": 16.16, "volume_Å3_per_atom": 14.23, "magnetic_order": "none", "formation_energy_with_spin_orbit_eV_per_atom": -0.437, "band_gap_with_spin_orbit_eV": 0.0, "states_at_fermi_level_with_spin_orbit_per_eV_per_atom": 0.3, "dimensions_of_bonding": 3, "is_polar": false, "nearest_neighbours_Å": {"Ir–P": 2.4}, "neighbours": {"Ir": "4 P at 2.40 Å and 6 Ir at 2.77 Å [IrP₄ tetrahedron]", "P": "8 Ir at 2.40 Å [PIr₈ cube]"}, "lowest_mixture_of_other_formulas": [{"formula": "IrP2", "space_group": "P2_1/c", "share_of_atoms": 0.5, "formation_energy_eV_per_atom": -0.829, "structure_is_from": "the Materials Project"}, {"formula": "Ir", "share_of_atoms": 0.5}], "energy_above_that_mixture_meV_per_atom": -61}, "measured": ["Measured at an unlisted temperature: a = 5.543 Å (Nature (London) 185, 31, 1960; COD 1539075). The relaxed volume is 0.3% larger.", "The measured bulk modulus is 306 GPa, with a fitted pressure derivative of 6.4, at room temperature, by x-ray diffraction under pressure, on a powder (Wang et al., Scientific Reports, 2016).", "The measured hardness is 11.8 GPa, a Vickers hardness, under 9.8 N, by indentation, on a polycrystal (Wang et al., Scientific Reports, 2016).", "Measured: density 16.163 g/cm³ (x-ray).", "Measured: volume 14.19 Å³/atom (diffraction)."], "notes_on_the_results": {"notes": ["Through its 4 P, Ir shares edges with 6 Ir, and corners with 16 Ir (Ir–P–Ir 109 to 180°).", "The relaxed crystal is itself among the listed phases, one from the Materials Project, and the Materials Project or the COD lists a sample in its space group.", "No lower state came from starting with parallel spins."]}, "run_times": {"relaxation_and_ground_state": ["Our DFT code, r²SCAN single point, 4 runs (3 atoms): from 5 s (9×9×9 k-mesh, light settings) to 6 s (9×9×9 k-mesh, spin-polarised, light settings) on 4 vCPUs (AMD EPYC), summing to 22 s.", "Our DFT code, r²SCAN relaxation, 2 runs (3 atoms): 7 s (1,024 k-points, 4 steps) and 11 s (17×17×17 k-mesh, 5 steps) on 4 vCPUs (AMD EPYC).", "Our DFT code, r²SCAN single point with band energies (3 atoms, 1,024 k-points, bands at 177 k-points): 6 s on 4 vCPUs (AMD EPYC).", "Our DFT code, r²SCAN single point with density of states (3 atoms, 15×15×15 k-mesh): 11 s on 4 vCPUs (AMD EPYC).", "Our DFT code, r²SCAN+SOC single point with density of states (3 atoms, 15×15×15 k-mesh): 8 s on 16 vCPUs (AMD EPYC).", "Together these used 5.9 vCPU-minutes."]}}